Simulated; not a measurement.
{"formula": "Ag2Nb4O11", "space_group": "Cc", "property": "Raman spectrum", "method": {"name": "harmonic modes at Γ, from force constants, Born charges and Raman tensors by perturbation theory in r²SCAN, with Placzek's formula for a powder's areas at 532 nm and 300 K, off resonance", "program": "The DFT code, with our own scripts for the modes, their symmetries and their areas", "known_error": "In our tests on 40 insulators, half of 110 measured Raman lines were met within 1.4%, and nine in ten within 7%; the line of largest area was the one that is measured strongest in 8 of 10 crystals (whose spectra we took from memory), and no efficiency was set against a measured one."}, "notes": ["Strongest means of largest area. Widths aren't calculated, and a narrow line may stand taller.", "Only a few kinds of bond are examined in naming a mode's motion, so it may also stretch others.", "Stability away from Γ wasn't calculated.", "The remaining notes are on the crystal's structure and ground state.", "r²SCAN puts Cu's and Ag's filled d levels too high, so such a compound's gap is typically 0.8 to 1.5 eV too narrow, and can close."], "caution": "Some of these results are doubtful; see the notes after them.", "values": {"lines_allowed_by_symmetry": 99, "strongest_line_cm-1": 605, "strongest_line_percent_of_area": 11, "strongest_line_efficiency_1e-9_per_cm_per_sr": 830, "total_efficiency_1e-9_per_cm_per_sr": 7900, "lines": [{"frequency_cm-1": 30, "symmetry": "A″", "area_percent_of_strongest": null, "kinetic_energy_and_motion": "Nb 59%, Ag 33%"}, {"frequency_cm-1": 44, "symmetry": "A″", "area_percent_of_strongest": null, "kinetic_energy_and_motion": "Ag 78%, Nb 16%"}, {"frequency_cm-1": 45, "symmetry": "A′", "area_percent_of_strongest": null, "kinetic_energy_and_motion": "Ag 84%"}, {"frequency_cm-1": 53, "symmetry": "A′", "area_percent_of_strongest": 11, "kinetic_energy_and_motion": "Ag 88%"}, {"frequency_cm-1": 55, "symmetry": "A′", "area_percent_of_strongest": 24, "kinetic_energy_and_motion": "Ag 54%, Nb 31%"}, {"frequency_cm-1": 55, "symmetry": "A″", "area_percent_of_strongest": 21, "kinetic_energy_and_motion": "Ag 64%, Nb 26%"}, {"frequency_cm-1": 58, "symmetry": "A″", "area_percent_of_strongest": 5, "kinetic_energy_and_motion": "Ag 78%, Nb 17%"}, {"frequency_cm-1": 59, "symmetry": "A′", "area_percent_of_strongest": 15, "kinetic_energy_and_motion": "Ag 48%, Nb 34%, O 18%"}, {"frequency_cm-1": 64, "symmetry": "A″", "area_percent_of_strongest": 10, "kinetic_energy_and_motion": "Ag 81%, Nb 17%"}, {"frequency_cm-1": 66, "symmetry": "A′", "area_percent_of_strongest": 5, "kinetic_energy_and_motion": "Ag 72%, Nb 23%"}, {"frequency_cm-1": 68, "symmetry": "A″", "area_percent_of_strongest": 14, "kinetic_energy_and_motion": "Ag 81%, Nb 15%"}, {"frequency_cm-1": 71, "symmetry": "A′", "area_percent_of_strongest": 16, "kinetic_energy_and_motion": "Ag 68%, Nb 29%"}, {"frequency_cm-1": 75, "symmetry": "A″", "area_percent_of_strongest": 3, "kinetic_energy_and_motion": "Ag 63%, Nb 29%"}, {"frequency_cm-1": 78, "symmetry": "A′", "area_percent_of_strongest": 22, "kinetic_energy_and_motion": "Ag 51%, Nb 42%"}, {"frequency_cm-1": 82, "symmetry": "A″", "area_percent_of_strongest": 12, "kinetic_energy_and_motion": "Ag 75%, Nb 22%"}, {"frequency_cm-1": 84, "symmetry": "A′", "area_percent_of_strongest": 44, "kinetic_energy_and_motion": "Ag 63%, Nb 19%, O 18%"}, {"frequency_cm-1": 134, "symmetry": "A′", "area_percent_of_strongest": 79, "kinetic_energy_and_motion": "Nb 59%, O 40%"}, {"frequency_cm-1": 135, "symmetry": "A″", "area_percent_of_strongest": 19, "kinetic_energy_and_motion": "O 87%"}, {"frequency_cm-1": 144, "symmetry": "A″", "area_percent_of_strongest": 10, "kinetic_energy_and_motion": "O 52%, Nb 46%"}, {"frequency_cm-1": 149, "symmetry": "A′", "area_percent_of_strongest": 15, "kinetic_energy_and_motion": "O 74%, Nb 23%"}, {"frequency_cm-1": 152, "symmetry": "A″", "area_percent_of_strongest": 6, "kinetic_energy_and_motion": "Nb 52%, O 46%"}, {"frequency_cm-1": 162, "symmetry": "A″", "area_percent_of_strongest": 12, "kinetic_energy_and_motion": "O 57%, Nb 41%"}, {"frequency_cm-1": 164, "symmetry": "A′", "area_percent_of_strongest": 17, "kinetic_energy_and_motion": "O 55%, Nb 44%"}, {"frequency_cm-1": 170, "symmetry": "A″", "area_percent_of_strongest": 5, "kinetic_energy_and_motion": "O 52%, Nb 46%"}, {"frequency_cm-1": 170, "symmetry": "A′", "area_percent_of_strongest": 11, "kinetic_energy_and_motion": "O 54%, Nb 44%"}, {"frequency_cm-1": 171, "symmetry": "A′", "area_percent_of_strongest": 3, "kinetic_energy_and_motion": "O 73%, Nb 26%"}, {"frequency_cm-1": 178, "symmetry": "A″", "area_percent_of_strongest": 6, "kinetic_energy_and_motion": "O 52%, Nb 45%"}, {"frequency_cm-1": 184, "symmetry": "A′", "area_percent_of_strongest": 8, "kinetic_energy_and_motion": "O 75%, Nb 24%"}, {"frequency_cm-1": 184, "symmetry": "A″", "area_percent_of_strongest": 5, "kinetic_energy_and_motion": "Nb 51%, O 48%"}, {"frequency_cm-1": 186, "symmetry": "A′", "area_percent_of_strongest": 10, "kinetic_energy_and_motion": "O 74%, Nb 26%"}, {"frequency_cm-1": 191, "symmetry": "A″", "area_percent_of_strongest": 8, "kinetic_energy_and_motion": "O 77%, Nb 22%"}, {"frequency_cm-1": 193, "symmetry": "A′", "area_percent_of_strongest": 25, "kinetic_energy_and_motion": "O 60%, Nb 39%"}, {"frequency_cm-1": 196, "symmetry": "A″", "area_percent_of_strongest": 9, "kinetic_energy_and_motion": "O 75%, Nb 25%"}, {"frequency_cm-1": 202, "symmetry": "A′", "area_percent_of_strongest": 12, "kinetic_energy_and_motion": "O 72%, Nb 27%"}, {"frequency_cm-1": 206, "symmetry": "A′", "area_percent_of_strongest": 7, "kinetic_energy_and_motion": "O 73%, Nb 26%"}, {"frequency_cm-1": 216, "symmetry": "A″", "area_percent_of_strongest": 1, "kinetic_energy_and_motion": "O 68%, Nb 31%"}, {"frequency_cm-1": 231, "symmetry": "A″", "area_percent_of_strongest": 4, "kinetic_energy_and_motion": "O 64%, Nb 36%"}, {"frequency_cm-1": 235, "symmetry": "A′", "area_percent_of_strongest": 9, "kinetic_energy_and_motion": "O 77%, Nb 22%"}, {"frequency_cm-1": 243, "symmetry": "A″", "area_percent_of_strongest": 3, "kinetic_energy_and_motion": "O 68%, Nb 32%"}, {"frequency_cm-1": 250, "symmetry": "A″", "area_percent_of_strongest": 1, "kinetic_energy_and_motion": "O 76%, Nb 24%"}, {"frequency_cm-1": 263, "symmetry": "A″", "area_percent_of_strongest": 4, "kinetic_energy_and_motion": "O 88%"}, {"frequency_cm-1": 265, "symmetry": "A′", "area_percent_of_strongest": 6, "kinetic_energy_and_motion": "O 65%, Nb 35%"}, {"frequency_cm-1": 270, "symmetry": "A′", "area_percent_of_strongest": 2, "kinetic_energy_and_motion": "O 68%, Nb 32%"}, {"frequency_cm-1": 278, "symmetry": "A″", "area_percent_of_strongest": 12, "kinetic_energy_and_motion": "O 68%, Nb 32%"}, {"frequency_cm-1": 279, "symmetry": "A′", "area_percent_of_strongest": 20, "kinetic_energy_and_motion": "O 68%, Nb 32%"}, {"frequency_cm-1": 285, "symmetry": "A″", "area_percent_of_strongest": 5, "kinetic_energy_and_motion": "O 61%, Nb 39%"}, {"frequency_cm-1": 293, "symmetry": "A′", "area_percent_of_strongest": 3, "kinetic_energy_and_motion": "O 67%, Nb 33%"}, {"frequency_cm-1": 293, "symmetry": "A″", "area_percent_of_strongest": "<1", "kinetic_energy_and_motion": "O 61%, Nb 39%"}, {"frequency_cm-1": 304, "symmetry": "A′", "area_percent_of_strongest": 8, "kinetic_energy_and_motion": "Nb 55%, O 45%"}, {"frequency_cm-1": 305, "symmetry": "A′", "area_percent_of_strongest": 7, "kinetic_energy_and_motion": "O 84%, Nb 16%"}, {"frequency_cm-1": 306, "symmetry": "A″", "area_percent_of_strongest": 5, "kinetic_energy_and_motion": "O 77%, Nb 23%"}, {"frequency_cm-1": 312, "symmetry": "A′", "area_percent_of_strongest": 17, "kinetic_energy_and_motion": "O 60%, Nb 39%"}, {"frequency_cm-1": 324, "symmetry": "A″", "area_percent_of_strongest": 3, "kinetic_energy_and_motion": "O 74%, Nb 26%"}, {"frequency_cm-1": 330, "symmetry": "A″", "area_percent_of_strongest": 3, "kinetic_energy_and_motion": "O 50%, Nb 50%"}, {"frequency_cm-1": 331, "symmetry": "A′", "area_percent_of_strongest": 5, "kinetic_energy_and_motion": "O 67%, Nb 32%"}, {"frequency_cm-1": 337, "symmetry": "A″", "area_percent_of_strongest": 2, "kinetic_energy_and_motion": "O 63%, Nb 37%"}, {"frequency_cm-1": 338, "symmetry": "A′", "area_percent_of_strongest": 2, "kinetic_energy_and_motion": "O 58%, Nb 42%"}, {"frequency_cm-1": 342, "symmetry": "A′", "area_percent_of_strongest": 4, "kinetic_energy_and_motion": "O 62%, Nb 38%"}, {"frequency_cm-1": 348, "symmetry": "A″", "area_percent_of_strongest": 3, "kinetic_energy_and_motion": "O 57%, Nb 43%"}, {"frequency_cm-1": 349, "symmetry": "A′", "area_percent_of_strongest": 8, "kinetic_energy_and_motion": "O 80%, Nb 20%"}, {"frequency_cm-1": 360, "symmetry": "A′", "area_percent_of_strongest": 2, "kinetic_energy_and_motion": "O 73%, Nb 27%"}, {"frequency_cm-1": 361, "symmetry": "A″", "area_percent_of_strongest": 5, "kinetic_energy_and_motion": "O 86%"}, {"frequency_cm-1": 372, "symmetry": "A′", "area_percent_of_strongest": 5, "kinetic_energy_and_motion": "O 91%"}, {"frequency_cm-1": 377, "symmetry": "A″", "area_percent_of_strongest": 3, "kinetic_energy_and_motion": "O 78%, Nb 22%"}, {"frequency_cm-1": 384, "symmetry": "A′", "area_percent_of_strongest": 4, "kinetic_energy_and_motion": "O 83%, Nb 17%"}, {"frequency_cm-1": 396, "symmetry": "A″", "area_percent_of_strongest": "<1", "kinetic_energy_and_motion": "O 84%, Nb 16%"}, {"frequency_cm-1": 405, "symmetry": "A′", "area_percent_of_strongest": 4, "kinetic_energy_and_motion": "O 59%, Nb 41%; stretches Nb–O"}, {"frequency_cm-1": 407, "symmetry": "A″", "area_percent_of_strongest": 1, "kinetic_energy_and_motion": "O 69%, Nb 31%; stretches Nb–O"}, {"frequency_cm-1": 428, "symmetry": "A″", "area_percent_of_strongest": "<1", "kinetic_energy_and_motion": "O 93%"}, {"frequency_cm-1": 434, "symmetry": "A′", "area_percent_of_strongest": 3, "kinetic_energy_and_motion": "O 93%; stretches Nb–O"}, {"frequency_cm-1": 438, "symmetry": "A″", "area_percent_of_strongest": 4, "kinetic_energy_and_motion": "O 94%; stretches Nb–O"}, {"frequency_cm-1": 453, "symmetry": "A′", "area_percent_of_strongest": 2, "kinetic_energy_and_motion": "O 88%"}, {"frequency_cm-1": 473, "symmetry": "A′", "area_percent_of_strongest": 3, "kinetic_energy_and_motion": "O 89%; stretches Nb–O"}, {"frequency_cm-1": 477, "symmetry": "A″", "area_percent_of_strongest": 2, "kinetic_energy_and_motion": "O 96%; stretches Nb–O"}, {"frequency_cm-1": 478, "symmetry": "A′", "area_percent_of_strongest": 24, "kinetic_energy_and_motion": "O 97%; stretches Nb–O"}, {"frequency_cm-1": 483, "symmetry": "A″", "area_percent_of_strongest": 2, "kinetic_energy_and_motion": "O 82%, Nb 18%; stretches Nb–O"}, {"frequency_cm-1": 492, "symmetry": "A″", "area_percent_of_strongest": 1, "kinetic_energy_and_motion": "O 92%; stretches Nb–O"}, {"frequency_cm-1": 492, "symmetry": "A′", "area_percent_of_strongest": 2, "kinetic_energy_and_motion": "O 97%; stretches Nb–O"}, {"frequency_cm-1": 508, "symmetry": "A″", "area_percent_of_strongest": 2, "kinetic_energy_and_motion": "O 91%; stretches Nb–O"}, {"frequency_cm-1": 511, "symmetry": "A′", "area_percent_of_strongest": 17, "kinetic_energy_and_motion": "O 94%; stretches Nb–O"}, {"frequency_cm-1": 566, "symmetry": "A″", "area_percent_of_strongest": 6, "kinetic_energy_and_motion": "O 95%; stretches Nb–O"}, {"frequency_cm-1": 568, "symmetry": "A′", "area_percent_of_strongest": 12, "kinetic_energy_and_motion": "O 97%; stretches Nb–O"}, {"frequency_cm-1": 589, "symmetry": "A″", "area_percent_of_strongest": 13, "kinetic_energy_and_motion": "O 90%; stretches Nb–O"}, {"frequency_cm-1": 596, "symmetry": "A′", "area_percent_of_strongest": 26, "kinetic_energy_and_motion": "O 95%; stretches Nb–O"}, {"frequency_cm-1": 604, "symmetry": "A″", "area_percent_of_strongest": 21, "kinetic_energy_and_motion": "O 94%; stretches Nb–O"}, {"frequency_cm-1": 605, "symmetry": "A′", "area_percent_of_strongest": 100, "kinetic_energy_and_motion": "O 94%; stretches Nb–O"}, {"frequency_cm-1": 626, "symmetry": "A″", "area_percent_of_strongest": 13, "kinetic_energy_and_motion": "O 94%; stretches Nb–O"}, {"frequency_cm-1": 631, "symmetry": "A′", "area_percent_of_strongest": 4, "kinetic_energy_and_motion": "O 96%; stretches Nb–O"}, {"frequency_cm-1": 648, "symmetry": "A′", "area_percent_of_strongest": 11, "kinetic_energy_and_motion": "O 98%; stretches Nb–O"}, {"frequency_cm-1": 651, "symmetry": "A″", "area_percent_of_strongest": 4, "kinetic_energy_and_motion": "O 98%; stretches Nb–O"}, {"frequency_cm-1": 653, "symmetry": "A″", "area_percent_of_strongest": 3, "kinetic_energy_and_motion": "O 96%; stretches Nb–O"}, {"frequency_cm-1": 672, "symmetry": "A′", "area_percent_of_strongest": 23, "kinetic_energy_and_motion": "O 90%; stretches Nb–O"}, {"frequency_cm-1": 786, "symmetry": "A″", "area_percent_of_strongest": 2, "kinetic_energy_and_motion": "O 92%; stretches Nb–O"}, {"frequency_cm-1": 850, "symmetry": "A′", "area_percent_of_strongest": 2, "kinetic_energy_and_motion": "O 97%; stretches Nb–O"}, {"frequency_cm-1": 850, "symmetry": "A″", "area_percent_of_strongest": 3, "kinetic_energy_and_motion": "O 100%; stretches Nb–O"}, {"frequency_cm-1": 852, "symmetry": "A′", "area_percent_of_strongest": 2, "kinetic_energy_and_motion": "O 99%; stretches Nb–O"}, {"frequency_cm-1": 853, "symmetry": "A″", "area_percent_of_strongest": 2, "kinetic_energy_and_motion": "O 96%; stretches Nb–O"}, {"frequency_cm-1": 858, "symmetry": "A′", "area_percent_of_strongest": 7, "kinetic_energy_and_motion": "O 100%; stretches Nb–O"}, {"frequency_cm-1": 866, "symmetry": "A″", "area_percent_of_strongest": 2, "kinetic_energy_and_motion": "O 93%; stretches Nb–O"}], "optical_modes_by_where_symmetry_allows_them": {"Raman and infrared": "49A′ + 50A″"}, "mean_electronic_permittivity": 6.09}, "structure": {"cell": {"a": 11.048, "b": 6.106, "c": 12.822, "beta": 105.65}, "sites": [["Ag", "4a", 0, 0.2367, 0], ["Ag", "4a", 0.1588, 0.261, 0.4807], ["Nb", "4a", 0.0746, 0.3765, 0.7466], ["Nb", "4a", 0.2464, 0.0732, 0.2343], ["Nb", "4a", 0.3349, 0.2384, 0.9938], ["Nb", "4a", 0.3915, 0.4244, 0.7357], ["O", "4a", -0.0094, 0.3656, 0.5728], ["O", "4a", 0.0692, 0.019, 0.7362], ["O", "4a", 0.1474, 0.3645, 0.8943], ["O", "4a", 0.1831, 0.3617, 0.231], ["O", "4a", 0.2315, 0.087, 0.0744], ["O", "4a", 0.2259, 0.2558, 0.7044], ["O", "4a", 0.3022, 0.0071, 0.3871], ["O", "4a", 0.3385, 0.4896, 0.5774], ["O", "4a", 0.4087, 0.2452, 0.2587], ["O", "4a", 0.3999, 0.4142, 0.8885], ["O", "4a", 0.4534, 0.1353, 0.7358]], "relaxed_in": "r²SCAN", "starting_structure": "a measured one from the Crystallography Open Database"}, "ground_state": {"method": "r²SCAN", "program": "dft", "energy_above_hull_meV_per_atom": 4, "magnetic_order": "none"}, "notes_on_the_results": {"notes": ["Its lines under 50 cm⁻¹ aren't counted among the strongest, in the shares or in the efficiencies. They lie close to the laser's own line, and their areas go nearly as the inverse square of an unsure frequency. As calculated, and in percent of the strongest line above 50 cm⁻¹, those areas are 128 at 30, 39 at 44 and 32 at 45 cm⁻¹.", "The line at 134 cm⁻¹ is 79% as strong as the strongest, so the calculation's error could make them change places.", "A spectrum might not resolve the strongest and the line at 603.6 cm⁻¹. As one line, they would have an efficiency of 1008 × 10⁻⁹ per cm and steradian, but only vibrations that symmetry makes equal count as one line here.", "In the vibration at 605 cm⁻¹, with the largest move of an atom taken as 0.1 Å, the first-order changes of length include −0.06 to +0.11 Å for Nb–O (1.85 to 2.19 Å long, and changing most at 1.86).", "For the three strongest lines above 50 cm⁻¹, the sites with at least 15% of the kinetic energy are: O1 (45%) and O3 (27%) in the A′ line at 605 cm⁻¹; Nb3 (38%) in the A′ line at 134 cm⁻¹; Ag2 (48%) in the A′ line at 84 cm⁻¹. An element's sites are numbered in the structure's order.", "With a least direct gap of only 2.55 eV in r²SCAN, the Raman strengths are rough, and in our test a gap of 1.2 eV gave ZnO the wrong strongest line. They grow fast as a gap narrows, so any error in the gap shows in them, and a laser of 2.33 eV that is near the real gap, or above it, gives other strengths, by resonance.", "Polar modes are given at their transverse frequencies, with only the Raman area that is scattered within about 15 cm⁻¹ of those. Their longitudinal and oblique waves scatter at other frequencies, up to 884 cm⁻¹, and are left out of the lines, the total and the shares."]}, "run_times": {"this_property": ["r²SCAN DFPT Γ-point phonons, permittivity and Born charges with their ground state (34 atoms, 48 k-points, further k-points of its own for the field's response): 8.4 min on 16 vCPUs (Intel Xeon Platinum 8259CL).", "r²SCAN DFPT Γ-point phonons with their ground state (34 atoms, 144 k-points): 15 s on one H100 GPU.", "r²SCAN DFPT Raman tensors and χ⁽²⁾ with their ground state (34 atoms, 32 k-points, further k-points of its own for the field's response): 4.4 min on 16 vCPUs (AMD EPYC).", "Together these used 3.4 vCPU-hours and 15 s of an H100."]}}